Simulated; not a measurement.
{"formula": "InGa7O12", "space_group": "P-1", "property": "quasiparticle band gap", "method": {"name": "G₀W₀ from r²SCAN, without phonons or spin–orbit coupling, but for the values that name the coupling", "program": "dft", "known_error": "In our tests on 25 oxides such as SnO₂, CaO and LaAlO₃, G₀W₀ from r²SCAN missed 12 measured band gaps by 0.4 eV on average, either way, and lay 0.3 above 13 edges of absorption."}, "notes": ["Whether the gap is direct is left open, since the calculated cell is nearly 4 copies of a smaller one, whose bands it folds together.", "For the gap with spin–orbit coupling, each band edge is moved as the coupling moves it in r²SCAN.", "Excitons absorb light below this gap: by some tens of meV in a covalent semiconductor, by up to several tenths of an eV in an oxide, and by 1 to 4 eV where molecular ions or separate groups, such as NO₂⁻ or VO₄³⁻, hold them.", "The DFT code gives the quasiparticle levels, and our own scripts extrapolate them in plane waves and k-points and interpolate them onto a denser mesh of k-points."], "values": {"band_gap_eV": 4.6, "gap_type": null, "least_direct_gap_eV": null, "numerical_error_eV": 0.08, "quasiparticle_weight_at_valence_top": 0.78, "quasiparticle_weight_at_conduction_bottom": 0.84, "gap_between_the_same_states_in_r²SCAN_eV": 2.79, "gap_between_the_same_states_with_bare_exchange_eV": 12.5, "band_gap_with_spin_orbit_eV": 4.6}, "structure": {"cell": {"a": 7.648, "b": 7.747, "c": 8.508, "alpha": 72.23, "beta": 75.52, "gamma": 67.08}, "sites": [["In", "2i", 0.0227, 0.2895, 0.2882], ["Ga", "2i", 0.0923, 0.0959, 0.7071], ["Ga", "2i", 0.1645, 0.6662, 0.0469], ["Ga", "2i", 0.2274, 0.4593, 0.4589], ["Ga", "2i", 0.2801, 0.0402, 0.0355], ["Ga", "2i", 0.3498, 0.8414, 0.4509], ["Ga", "2i", 0.4175, 0.4071, 0.7948], ["Ga", "2i", 0.4774, 0.2107, 0.2099], ["O", "2i", 0.0352, 0.3173, 0.536], ["O", "2i", 0.0561, 0.2724, 0.0384], ["O", "2i", 0.1259, 0.8711, 0.1334], ["O", "2i", 0.1369, 0.8988, 0.6093], ["O", "2i", 0.2163, 0.4606, 0.6877], ["O", "2i", 0.2259, 0.4456, 0.2201], ["O", "2i", 0.3023, 0.0197, 0.8104], ["O", "2i", 0.3021, 0.0537, 0.2687], ["O", "2i", 0.3708, 0.6182, 0.8786], ["O", "2i", 0.3724, 0.6361, 0.3702], ["O", "2i", 0.4452, 0.2248, 0.4411], ["O", "2i", 0.4649, 0.1912, 0.973]], "relaxed_in": "r²SCAN", "starting_structure": "an ordered model of a disordered alloy, made by putting other elements into a structure from the Materials Project or the Crystallography Open Database and relaxing it with the learned potential PET-OMat"}, "ground_state": {"method": "r²SCAN", "program": "dft", "energy_above_hull_meV_per_atom": 7, "band_gap_eV": 2.79, "magnetic_order": "none"}, "notes_on_the_results": {"notes": ["On 12 k-points, with the screening and the empty bands cut off at 100 eV, G₀W₀'s gap is an unconverged 4.20 eV. Extrapolating the mesh, from 8 and 12 points, changes that by 0.00 eV. Extrapolating the basis, by runs with harder PAW files and cutoffs of up to 260 eV on a coarser mesh, and by a remainder that is fitted to higher cutoffs in small cells, changes it by +0.40 eV. The numerical error is about ±0.08 eV, mostly from the basis.", "Spin–orbit coupling changes r²SCAN's gap by under 0.02 eV."]}, "run_times": {"this_property": ["G₀W₀@r²SCAN quasiparticle energies with their ground state, 2 runs (40 atoms): 39 s (1 k-point, 2,344 bands, 165 eV screening cutoff) and 40 s (2×2×2 k-mesh, 1,169 bands, 100 eV screening cutoff) on 16 vCPUs (AMD EPYC).", "G₀W₀@r²SCAN quasiparticle energies with their ground state, 2 runs (40 atoms): 29 s (12 k-points, 1,169 bands, 100 eV screening cutoff) and 42 s (1 k-point, 4,402 bands, 260 eV screening cutoff) on 60 vCPUs (AMD EPYC).", "G₀W₀@r²SCAN quasiparticle energies with their ground state, 2 runs (40 atoms, 1 k-point): 37 s (1,169 bands, 100 eV screening cutoff) and 87 s (1,308 bands, 105 eV screening cutoff) on 4 vCPUs (Intel Xeon).", "r²SCAN single point with band energies (40 atoms, 3×3×3 k-mesh, bands at 5 k-points): 48 s on 4 vCPUs (Intel Xeon Platinum 8259CL).", "r²SCAN single point with band energies (40 atoms, 3×3×3 k-mesh, bands at 1 k-point): 10 s on 16 vCPUs (AMD EPYC).", "r²SCAN+SOC single point with band energies (40 atoms, 3×3×3 k-mesh, with a search for the band edges over many further k-points): 4 s on one H100 GPU.", "Together these used 1.8 vCPU-hours and 4 s of an H100."]}}